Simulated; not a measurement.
{"formula": "CuMgCr4Se8", "space_group": "F-43m", "property": "orbital make-up of the electronic states", "method": {"name": "r²SCAN, with Löwdin's projections of the states", "program": "our DFT code", "known_error": "In our tests on 61 crystals, our DFT code and VASP agreed within 0.05 eV on a centre and 1 point on a share nine times in ten, but another choice of orbitals often changes a share by 10 to 60% of itself, and typically moves a centre by 0.1 eV, or by 0.3 for an early metal's d and 0.7 for a metal's p."}, "notes": ["Our DFT code projects the states on free atoms' orbitals, made orthogonal by Löwdin's method, and our own script averages over energy, so counts and shares are approximate.", "A shell's centre is the mean energy of the middle 80% of its filled states, over all its element's atoms, and its marks are the means around their 10% and 90% points. Its count includes its share of the bonds, so a formally empty shell has one too.", "Energies are from the Fermi level, and states are counted down to −12 eV, or −17 for Cr 3d and Se 4p. A shell may have gaps between its marks, so its centre is a mean and needn't be a level. Weight in a distant band can pull a mark far out, and the centre too.", "Densities of states are of both spins, and are converged to about 5%, except beside narrow peaks and in dips. Those at the Fermi level are averaged over about 0.1 eV, so beside a steep edge they take in its tail.", "The rest of the states lies in shells that aren't named, such as most elements' outer s, or in no orbital, as between the atoms. Most metals' empty p shells aren't projected on, so their neighbours' counts and shares take in part of that weight.", "These states are calculated without spin–orbit coupling, which would split Se 4p.", "The remaining notes are on the crystal's structure and ground state.", "Without a U, r²SCAN can turn an insulating sulfide or selenide with moments into a metal, as r²SCAN did GaV₄S₈ in our tests, though most such metals had no gap in HSE06 either.", "r²SCAN can give a metal moments that are too large, or that the real one lacks, and can choose the wrong order."], "values": {"filled_shells": {"Cu 3d": {"electrons_per_atom": 9.7, "centre_eV": -1.91, "lower_mark_eV": -3.3, "upper_mark_eV": -0.7}, "Cr 3d": {"electrons_per_atom": 4.7, "centre_eV": -2.07, "lower_mark_eV": -4.6, "upper_mark_eV": -0.9}, "Se 4p": {"electrons_per_atom": 4.7, "centre_eV": -2.84, "lower_mark_eV": -4.8, "upper_mark_eV": -0.9}}, "states_at_the_fermi_level_per_eV_per_atom": 0.38, "mean_states_per_eV_per_atom_in_ranges_from_the_fermi_level": {"−1.5 to 0 eV": 0.9, "−0.3 to 0 eV": 0.39, "0 to 0.3 eV": 0.23, "0 to 1.5 eV": 0.093}, "shares_at_the_fermi_level_percent": {"Se 4p": 66, "Cr 3d": 18, "Cu 3d": 12, "the rest": 4}, "states_at_the_fermi_level_per_eV_per_atom_of_its_element": {"Cu 3d": 0.66, "Cr 3d": 0.23, "Se 4p": 0.44}}, "structure": {"cell": {"a": 10.555}, "sites": [["Cu", "4a", 0, 0, 0], ["Mg", "4c", 0.25, 0.25, 0.25], ["Cr", "16e", 0.6263, 0.6263, 0.6263], ["Se", "16e", 0.3872, 0.3872, 0.3872], ["Se", "16e", 0.8674, 0.8674, 0.8674]], "relaxed_in": "r²SCAN", "starting_structure": "a calculated one, made by putting other elements into a structure from the Materials Project or the Crystallography Open Database and relaxing it with the learned potential PET-OMat"}, "ground_state": {"method": "r²SCAN", "program": "our DFT code", "energy_above_hull_meV_per_atom": 16, "magnetic_order": "ferromagnetic"}, "notes_on_the_results": {"notes": ["Within 1.5 eV of the Fermi level the density of states, per eV and atom and averaged over about 0.1 eV, is highest (1.85) at −1.30 eV. It stays above half of that from −2.38 to −1.02 eV, which reaches beyond those 1.5 eV. Unaveraged, it is under 0.002, as in a gap or a very light band, from about +0.33 to +1.13 eV.", "The remaining notes are on the crystal's structure and ground state.", "The ground state's Fermi level lies about 0.3 eV below a gap of about 0.8 eV, with 1 hole between them for every 14 atoms."]}, "run_times": {"this_property": ["Our DFT code, r²SCAN single point with density of states (14 atoms, 6×6×6 k-mesh, 11×11×11 k-mesh for the density of states, spin-polarised): 63 s on 16 vCPUs (AMD EPYC)."]}}